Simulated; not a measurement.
{"formula": "BaSrGe3", "space_group": "Cmcm", "property": "electric field gradients and quadrupole couplings", "method": {"name": "r²SCAN", "program": "dft", "known_error": "In our tests on 74 crystals, 83 quadrupole couplings of various elements lay typically 10% from the measured ones, and within 25% four times in five, though small ones can be far off."}, "notes": ["The gradients are for atoms at rest. Vzz is the tensor's principal value of largest size. A coupling is the size of eQVzz/h, for the isotope's tabulated quadrupole moment Q (Stone, IAEA, INDC(NDS)-0833, 2021). A site's number counts its element's sites in the structure's order."], "caution": "Some of these results are doubtful; see the notes after them.", "structure": {"cell": {"a": 4.909, "b": 27.798, "c": 4.208}, "sites": [["Ba", "4c", 0, 0.0745, 0.25], ["Sr", "4c", 0, 0.7976, 0.25], ["Ge", "4c", 0, 0.3757, 0.25], ["Ge", "4c", 0, 0.4747, 0.25], ["Ge", "4c", 0, 0.6791, 0.25]], "relaxed_in": "r²SCAN", "starting_structure": "a calculated one from the Alexandria database"}, "values": {"sites": {"Ba": {"Vzz_1e21_V_per_m2": 2.52, "asymmetry": 0.91, "Vzz_axis": "along b", "isotope": "137Ba", "quadrupole_coupling_size_MHz": 14.4, "highest_NQR_line_MHz": 8.11}, "Sr": {"Vzz_1e21_V_per_m2": 1.66, "asymmetry": 0.07, "isotope": "87Sr", "quadrupole_coupling_size_MHz": 12.2, "highest_NQR_line_MHz": 2.04}, "Ge1": {"Vzz_1e21_V_per_m2": -11.8, "asymmetry": 0.19, "isotope": "73Ge", "quadrupole_coupling_size_MHz": 56.1, "highest_NQR_line_MHz": 9.32}, "Ge2": {"Vzz_1e21_V_per_m2": -7.71, "asymmetry": 0.9, "isotope": "73Ge", "quadrupole_coupling_size_MHz": 36.5, "highest_NQR_line_MHz": 5.67}, "Ge3": {"Vzz_1e21_V_per_m2": -8.94, "asymmetry": 0.01, "isotope": "73Ge", "quadrupole_coupling_size_MHz": 42.4, "highest_NQR_line_MHz": 7.06}}}, "ground_state": {"method": "r²SCAN", "program": "dft", "energy_above_hull_meV_per_atom": 53, "magnetic_order": "none"}, "notes_on_the_results": {"notes": ["At Sr, Ge1, Ge2 and Ge3, a coarser mesh of k-points may change the gradient by up to a quarter, or by 0.04 × 10²¹ V/m² where it is small.", "Where the asymmetry is near 1, Vzz's sign and axis say little."]}, "run_times": {"this_property": ["r²SCAN single point with electric field gradients, 2 runs (10 atoms): 19 s (704 k-points) and 38 s (1,344 k-points) on 16 vCPUs (AMD EPYC)."]}}